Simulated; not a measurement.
{"formula": "ScUS4", "space_group": "C2/m", "property": "magnetic ground state among collinear orders", "method": {"name": "r²SCAN+rVV10", "program": "dft", "known_error": "On compounds of Ce, Yb and the actinides in our tests, it told rightly whether a magnet has a net moment or is an antiferromagnet in 29 of 41, and gave moments to 30 of 43 that have no magnetic order. Its competing phases and elements may have used any of our builds. Put on one zero, their energies agreed within 0.13 meV per atom in nine of ten, but about one magnetic run in fifty ended in another state."}, "notes": ["The moments are spins alone, and a site's is that within a sphere whose radius is about 0.4 of its atom's shortest bond.", "A label such as S2 counts that element's sites, in the structure's order.", "The values with spin–orbit coupling rest on a further run, with no atom moved and the spins started along c. All the others leave it out. A small change in an actinide's spin doesn't show that the coupling matters little.", "A partly filled 5f shell has several states in r²SCAN, and a calculation can end in one that is up to 0.1 eV per atom above the lowest, with another gap and another ranking of the magnetic orders.", "The moments on uranium are the spins alone, without the orbital moment, which opposes the spin and is usually as large or larger. The real moments on uranium, and their order, may be quite different, or they may vanish.", "r²SCAN puts the filled 5f levels of uranium too high and the empty ones too low, so the real gap may be much wider than r²SCAN's.", "With spin–orbit coupling a gap in r²SCAN+rVV10 is usually too narrow, so it needn't be nearer the real one than the gap without."], "caution": "Some of these results are doubtful; see the notes after them.", "structure": {"cell": {"a": 13.365, "b": 3.901, "c": 6.523, "beta": 119.55}, "sites": [["Sc", "2a", 0, 0, 0], ["U", "2d", 0, 0.5, 0.5], ["S", "4i", 0.1211, 0, 0.7905], ["S", "4i", 0.3836, 0, 0.7164]], "relaxed_in": "r²SCAN+rVV10", "starting_structure": "a calculated one from the Alexandria database"}, "values": {"magnetic_order": "antiferromagnetic", "kind_of_order_is_decided_in_this_method": true, "net_moment_μB_per_formula_unit": 0.0, "site_moments_μB": {"U": [1.19, -1.19], "S2": [0.05, -0.05]}, "with_spin_orbit": {"sizes_of_spin_moments_μB": {"U": 1.07}}, "without_it_on_the_same_k_points": {"sizes_of_spin_moments_μB": {"U": 1.19}}, "list_of_orders": [{"order": "the ground state's order (spins opposed in all of the U–U pairs at 3.90 Å, none at 6.52 Å and half at 6.93 Å)", "energy_meV_per_magnetic_atom": -7.7}, {"order": "spins opposed in all of the U–U pairs at 3.90 Å, all at 6.52 Å and half at 6.93 Å", "energy_meV_per_magnetic_atom": -3.5}, {"order": "spins opposed in none of the U–U pairs at 3.90 Å, all at 6.52 Å and all at 6.93 Å", "energy_meV_per_magnetic_atom": -1.7}, {"order": "spins opposed in none of the U–U pairs at 3.90 Å, all at 6.52 Å and none at 6.93 Å", "energy_meV_per_magnetic_atom": -1.2}, {"order": "parallel spins", "energy_meV_per_magnetic_atom": 0}]}, "ground_state": {"method": "r²SCAN+rVV10", "program": "dft", "energy_above_hull_meV_per_atom": 72}, "notes_on_the_results": {"notes": ["By their coarse meshes of k-points, the list's energies can be several meV off.", "Spins are opposed in all of the U–U pairs at 3.90 Å. The spins form alternating (110) layers, 3.7 Å apart.", "This is the lowest state found from 11 collinear starts. The list's distances and energies, per U, are from rougher runs with fewer k-points, on the structure relaxed from parallel spins. With the full k-points, and relaxed only where that promised a gain, this state lies 7.7 meV per U below parallel spins. Relaxing this order promised next to no gain, so its structure is the one to which the parallel start relaxed. The list leaves out further states, from −0.5 up."]}}